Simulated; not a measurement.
{"formula": "MnCu5Au6", "space_group": "P2/m", "property": "Mössbauer parameters", "of": {"nucleus": "197Au"}, "method": {"name": "r²SCAN", "program": "dft", "known_error": "Those of linear gold(I) were 11 to 38% too small, and those of square-planar gold(III) up to 1.9 mm/s off, most of all where the measured one is near zero. These runs use the DFT code's usual PAW data, as the ground state did."}, "notes": ["The hyperfine field rests on the calculated magnetic order, leaves out its orbital and dipolar parts, which can be as large, and isn't given as a value. It has hardly been tested at this nucleus, and may be several times off.", "Spin–orbit coupling is left out, which can move the gradients at and beside Au. In our tests it moved some heavy elements' by next to nothing, and Bi's in Bi₂Se₃ by over half.", "The gradients are those of the magnetic state, whose order, uneven filling of the orbitals or slight distortion can give a site a gradient or an asymmetry that the structure's symmetry forbids.", "The remaining notes are on the crystal's structure and ground state.", "r²SCAN can give a metal moments that are too large, or that the real one lacks, and can choose the wrong order."], "caution": "Some of these results are doubtful; see the notes after them.", "values": {"sites": {"Au1": {"isomer_shift_mm_per_s": null, "quadrupole_splitting_mm_per_s": 0.65, "Vzz_1e21_V_per_m2": 5.86, "asymmetry": 0.56, "Vzz_axis": "at 58° to its shortest bond (to Cu)", "contact_hyperfine_field_T": null}, "Au2": {"isomer_shift_mm_per_s": null, "quadrupole_splitting_mm_per_s": 0.69, "Vzz_1e21_V_per_m2": 6.4, "asymmetry": 0.38, "Vzz_axis": "at 52° to its shortest bond (to Cu)", "contact_hyperfine_field_T": null}}}, "structure": {"cell": {"a": 4.582, "b": 5.809, "c": 6.742, "beta": 96.74}, "sites": [["Mn", "1a", 0, 0, 0], ["Cu", "1b", 0, 0.5, 0], ["Cu", "2m", 0.3309, 0, 0.6678], ["Cu", "2n", 0.3286, 0.5, 0.6717], ["Au", "2j", 0.5, 0.2529, 0], ["Au", "4o", 0.1729, 0.2521, 0.338]], "relaxed_in": "r²SCAN", "starting_structure": "a calculated one from the Alexandria database"}, "ground_state": {"method": "r²SCAN", "program": "dft", "energy_above_hull_meV_per_atom": 19, "magnetic_order": "antiferromagnetic"}, "notes_on_the_results": {"notes": ["The parameters are for atoms at rest. Velocities are for the γ ray of 77.3 keV. The splitting has the sign of eQVzz, for the ground level's tabulated quadrupole moment Q of +547 mb (Stone, IAEA, INDC(NDS)-0833, 2021). A site's number counts its element's sites in the structure's order.", "At Au1 the isomer shift comes out as +2.29 mm/s.", "At Au1, a coarser mesh of k-points changes the quadrupole splitting by 0.03 mm/s.", "At Au1 the calculation gives a contact hyperfine field of zero.", "At Au2 the isomer shift comes out as +1.70 mm/s.", "At Au2, a coarser mesh of k-points changes the quadrupole splitting by 0.05 mm/s.", "At Au2 the calculation gives a contact hyperfine field of size 31.1 T.", "By Löwdin's projections in the DFT code, Au1's d orbitals hold 9.74 electrons, and dxy + dx²−y² − (dxz + dyz)/2 − dz² is 0.00, with z along the axis of Vzz; Au2's d orbitals hold 9.75 electrons, and dxy + dx²−y² − (dxz + dyz)/2 − dz² is 0.00, with z along the axis of Vzz. These counts move charge from anions to cations, so they compare only between sites with like neighbours, and to about 0.03 electron. A positive imbalance makes Vzz more positive, but uneven p orbitals, which aren't counted, often outweigh it.", "The isomer shift is against a source in Pt, from the density at the nucleus by a straight line that is fitted to the measured shifts of 12 sites. It misses those by nearly a fifth of their range, so the shift isn't given as a value."]}, "run_times": {"this_property": ["r²SCAN single point with electric field gradients (24 atoms, 504 k-points, spin-polarised): 9.2 min on 16 vCPUs (Intel Xeon).", "r²SCAN single point with electric field gradients on a coarser k-mesh as a check (24 atoms, 294 k-points, spin-polarised): 4.6 min on 16 vCPUs (Intel Xeon).", "r²SCAN single point (24 atoms, 294 k-points, spin-polarised): 2.6 min on 16 vCPUs (AMD EPYC).", "Together these used 4.4 vCPU-hours."]}}